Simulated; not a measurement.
{"formula": "Dy2SiO4Se", "space_group": "Pbcm", "property": "orbital make-up of the electronic states", "method": {"name": "r²SCAN, with Löwdin's projections of the states", "program": "our DFT code", "known_error": "In our tests on 61 crystals, our DFT code and VASP agreed within 0.05 eV on a centre and 1 point on a share nine times in ten, but another choice of orbitals often changes a share by 10 to 60% of itself, and typically moves a centre by 0.1 eV, or by 0.3 for an early metal's d and 0.7 for a metal's p."}, "notes": ["Our DFT code projects the states on free atoms' orbitals, made orthogonal by Löwdin's method, and our own script averages over energy, so counts and shares are approximate.", "A shell's centre is the mean energy of the middle 80% of its filled states, over all its element's atoms, and its marks are the means around their 10% and 90% points. Its count includes its share of the bonds, so a formally empty shell has one too.", "What a shell has below the lowest energy that is counted, as in the 2s bands of N, O and F, is left out, so its count can be short.", "Energies are from the valence-band top, and states are counted down to −12 eV. A shell may have gaps between its marks, so its centre is a mean and needn't be a level. Weight in a distant band can pull a mark far out, and the centre too.", "The shares of the highest filled and the lowest empty state are means over any states that are degenerate with them. Those within 0.3 eV can differ, since a flatter band nearby can outweigh that state.", "The rest of the states lies in shells that aren't named, such as most elements' outer s, or in no orbital, as between the atoms. Most metals' empty p shells aren't projected on, so their neighbours' counts and shares take in part of that weight.", "The d shell of Dy is wide enough to take in part of the neighbours' states, so its weight in the filled states can be too high.", "These states are calculated without spin–orbit coupling, which would split Se 4p.", "The remaining notes are on the crystal's structure and ground state.", "Dy is calculated as trivalent, with its 4f electrons held in the core, so their moment and levels are left out. Its PAW file is pslibrary's, regenerated with an added f projector that was set by agreement with VASP.", "The gap in r²SCAN is usually too narrow, but the 4f levels that are left out, above all Pr's and Tb's, can really lie inside a wide gap, and make the real one narrower still."], "structure": {"cell": {"a": 5.998, "b": 6.927, "c": 10.76}, "sites": [["Dy", "4c", 0.1079, 0.25, 0], ["Dy", "4d", 0.3687, 0.5292, 0.25], ["Si", "4c", 0.6124, 0.25, 0], ["O", "8e", 0.2245, 0.5691, 0.032], ["O", "8e", 0.4458, 0.2398, 0.6204], ["Se", "4d", 0.076, 0.8752, 0.25]], "relaxed_in": "r²SCAN", "starting_structure": "a calculated one from the Materials Project"}, "values": {"filled_shells": {"Dy 5d": {"electrons_per_atom": 1.3, "centre_eV": -4.73, "lower_mark_eV": -7.9, "upper_mark_eV": -1.6}, "Si 3p": {"electrons_per_atom": 0.9, "centre_eV": -6.93, "lower_mark_eV": -7.6, "upper_mark_eV": -5.5}, "O 2p": {"electrons_per_atom": 5.0, "centre_eV": -5.34, "lower_mark_eV": -7.7, "upper_mark_eV": -3.6}, "Se 4p": {"electrons_per_atom": 4.8, "centre_eV": -1.8, "lower_mark_eV": -3.5, "upper_mark_eV": -0.7}}, "shares_within_0.3_eV_of_the_valence_band_top_percent": {"Se 4p": 85, "Dy 5d": 9, "O 2p": 3, "the rest": 3}, "shares_within_0.3_eV_of_the_conduction_band_bottom_percent": {"Dy 5d": 80, "O 2p": 4, "Se 4p": 1, "Si 3p": 1, "the rest": 15}, "shares_of_the_highest_filled_state_percent": {"Se 4p": 85, "Dy 5d": 9, "O 2p": 4, "the rest": 2}, "shares_of_the_lowest_empty_state_percent": {"Dy 5d": 80, "O 2p": 4, "the rest": 15}}, "ground_state": {"method": "r²SCAN", "program": "our DFT code", "energy_above_hull_meV_per_atom": 0, "magnetic_order_without_4f_moments": "none"}, "run_times": {"this_property": ["Our DFT code, r²SCAN single point with density of states (32 atoms, 60 k-points, 480-point k-mesh for the density of states): 81 s on 16 vCPUs (AMD EPYC)."]}}